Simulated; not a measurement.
{"formula": "LiBa3RhO6", "space_group": "C2/c", "property": "relaxed structure and formation energy", "method": {"name": "r²SCAN", "program": "dft", "known_error": "On oxides and halides in our tests, it missed measured formation enthalpies by 0.07 eV per atom and volumes by 1% on average. Its competing phases and elements may have used any of our builds. Put on one zero, their energies agreed within 0.13 meV per atom in nine of ten, but about one magnetic run in fifty ended in another state."}, "notes": ["A learned potential took the relaxation's first steps, and DFT finished it. No distortion of lower symmetry was looked for, except any that an order of spins or orbitals brings, so the crystal may be unstable against one.", "The hull is built from a list of measured and predicted phases of these elements, in the same method. Most of those were relaxed by a learned potential and then loosely by DFT, which in a few left the potential's cell as it was.", "In our tests the cohesive energies of 22 transition metals missed by 0.4 eV per atom on average, and a compound carries its elements' errors in proportion.", "A label such as Ba1 counts that element's sites, in the structure's order.", "The formation energy is relative to bcc Li, bcc Ba, fcc Rh and O₂ molecules.", "The calculation leaves out spin–orbit coupling, which is strong on Rh, and can change or remove the moments, and with them the order and any gap.", "r²SCAN can choose the wrong magnetic order, or give one to a crystal that really has none."], "caution": "Some of these results are doubtful; see the notes after them.", "structure": {"cell": {"a": 9.48, "b": 10.123, "c": 7.079, "beta": 93.71}, "sites": [["Li", "4e", 0, 0.7376, 0.25], ["Ba", "4e", 0, 0.3925, 0.25], ["Ba", "8f", 0.1841, 0.0714, 0.3952], ["Rh", "4c", 0.25, 0.25, 0], ["O", "8f", 0.0794, 0.1584, 0.0552], ["O", "8f", 0.1313, 0.4054, 0.9118], ["O", "8f", 0.2207, 0.1842, 0.7305]], "relaxed_in": "r²SCAN", "before_relaxation": {"source": "a guess, made by putting other elements into another crystal's structure, and relaxing or resizing it with learned potentials", "space_group": "R-3c", "cell": {"a": 10.092, "c": 11.439}, "sites": [["Li", "6a", 0, 0, 0.25], ["Ba", "18e", 0.3591, 0, 0.25], ["Rh", "6b", 0, 0, 0], ["O", "36f", 0.0161, 0.1643, 0.3947]]}}, "values": {"formation_energy_eV_per_atom": -2.22, "energy_above_hull_meV_per_atom": 0, "cohesive_energy_eV_per_atom": 4.96, "band_gap_eV": 0.09, "gap_is_direct": false, "least_direct_gap_eV": 0.1, "density_g_per_cm3": 6.05, "volume_Å3_per_atom": 15.41, "magnetic_order": "ferromagnetic", "kind_of_order_is_decided_in_this_method": false, "net_moment_μB_per_formula_unit": 2.0, "dimensions_of_bonding": 3, "is_polar": false, "nearest_neighbours_Å": {"Rh–O": 1.93, "Li–O": 2.18, "Ba–O": 2.62}, "neighbours": {"Li": "6 O (2 at 2.18, 2 at 2.25 and 2 at 2.48 Å) [distorted LiO₆ trigonal prism]", "Ba1 and Ba2": "8 O at 2.62 to 2.89 Å", "Rh": "6 O (2 at 1.93, 2 at 2.01 and 2 at 2.02 Å) [RhO₆ octahedron, angles 86 to 94°]", "O1 and O3": "1 Rh at 1.93 to 2.02 Å, 1 Li at 2.25 to 2.48 Å and 4 Ba at 2.64 to 2.87 Å", "O2": "1 Rh at 2.01 Å, 1 Li at 2.18 Å and 4 Ba at 2.62 to 2.89 Å"}, "shortest_distances_of_other_pairs_Å": {"Li–Rh": 2.87, "Ba–Rh": 3.37, "Li–Ba": 3.49, "Ba–Ba": 3.7}, "lowest_mixture_of_other_formulas": [{"formula": "Ba5Rh2O9", "space_group": "P321", "share_of_atoms": 0.727, "formation_energy_eV_per_atom": -2.247, "structure_is_by_analogy": true}, {"formula": "BaO2", "space_group": "I4/mmm", "share_of_atoms": 0.136, "formation_energy_eV_per_atom": -2.087, "structure_is_from": "the Materials Project"}, {"formula": "Li2O", "space_group": "Fm-3m", "share_of_atoms": 0.136, "formation_energy_eV_per_atom": -1.982, "structure_is_from": "the Materials Project"}], "energy_above_that_mixture_meV_per_atom": -31}, "notes_on_the_results": {"notes": ["The crystal's relaxation began in space group R-3c with 22 atoms in the primitive cell, and didn't keep that symmetry.", "Through its 6 O, Li shares faces with 2 Rh, edges with 9 Ba, and corners with 6 Ba. Through its 8 O, each Ba shares faces with 4 Ba and 2 Rh, edges with 3 Li and 4 Ba, and corners with 2 Li, 4 Ba and 2 Rh. Through its 6 O, Rh shares faces with 2 Li and 6 Ba, and corners with 6 Ba.", "Another structure of this formula, one built by analogy with a form of NaBa₃RhO₆, in space group R-3c, lies 4 meV per atom above the crystal, which counts as a tie, and has nearly the same volume.", "The magnetic order is undecided, since the lowest states are too close to rank with confidence.", "The band gap is indirect, from a point near k = (0.93, 0, −0.24) to the zone-boundary point k = (0, 1, 0). At their nearest, the two edges' k-points lie 0.22 Å⁻¹ apart. Both edges of the gap belong to the minority spin. The least direct gap within one spin lies at the zone-boundary point k = (0, 1, 0). Here k is in the reciprocal axes of the conventional cell.", "Without a U, the gap in r²SCAN of a compound with moments on an open d shell can be several times too narrow."]}, "run_times": {"relaxation_and_ground_state": ["The learned potential PET-MAD, first guess at the structure, which DFT may not use (22 atoms): 15 s on 4 vCPUs (AMD EPYC).", "r²SCAN single point, 3 runs (22 atoms): from 14 s (32 k-points, spin-polarised) to 36 s (54 k-points, spin-polarised, light settings) on 4 vCPUs, summing to 70 s.", "r²SCAN single point, 21 runs (spin-polarised): from 11 s (22 atoms, 80 k-points, light settings) to 6.0 min (88 atoms, 128 k-points) on 16 vCPUs, summing to 28 min.", "r²SCAN relaxation, 5 runs (spin-polarised): from 14 s (22 atoms, 128 k-points, 6 steps) to 5.3 min (88 atoms, 36 k-points, 10 steps) on 16 vCPUs, summing to 13 min.", "r²SCAN single point (22 atoms, 54 k-points, spin-polarised, light settings): 17 s on 16 vCPUs (Intel Xeon).", "r²SCAN single point with band energies, 3 runs (22 atoms, 270 k-points, spin-polarised): from 79 s (bands at 131 k-points) to 89 s (bands at 11 k-points) on 16 vCPUs (Intel Xeon), summing to 4.2 min.", "Together these used 12 vCPU-hours."]}}